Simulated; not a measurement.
{"formula": "ScInF4", "space_group": "C2/c", "property": "Seebeck coefficient against doping and temperature", "of": {"carriers": "holes"}, "method": {"name": "Boltzmann equation at a constant relaxation time, on r²SCAN's bands with spin–orbit coupling", "program": "The DFT code and BoltzTraP2 26.3.1", "known_error": "In our only tests with gaps over 1 eV in r²SCAN, on three oxides and TiCoSb, whose gaps reach 2.2 eV, it fell short of all 14 measured coefficients, typically by a third."}, "notes": ["BoltzTraP2 interpolated the bands from 216 k-points that symmetry leaves distinct, and misses further points near the edges by about 1 meV.", "Each mass is that of one parabolic band with as many holes and the same conductivity or Seebeck coefficient.", "While one sign of carrier conducts, the coefficient depends on how the relaxation time changes with energy, and not on its length. The second set of values has scattering in proportion to the density of states, which in doped crystals missed measurements by more, nearly always falling short, and sometimes had the wrong sign.", "The highest power factor is sought among the dopings of 10¹⁷ to 10²¹ per cm³ that give the coefficient the carriers' own sign, and leave the Fermi level within 0.5 eV of the gap.", "Doping only moves the Fermi level in the static crystal's bands, which is crude at 10²¹ per cm³. Phonon drag and polarons are left out, and whether the crystal can be so doped or so heated isn't calculated.", "The remaining notes are on the crystal's structure and ground state.", "The gap of a halide in r²SCAN is typically 25 to 35% too narrow, by our tests."], "caution": "Some of these results are doubtful; see the notes after them.", "structure": {"cell": {"a": 13.426, "b": 5.235, "c": 5.733, "beta": 106.05}, "sites": [["Sc", "4c", 0.25, 0.25, 0], ["In", "4e", 0, 0.2521, 0.25], ["F", "8f", 0.1078, 0.1024, 0.9403], ["F", "8f", 0.2084, 0.4564, 0.6865]], "relaxed_in": "r²SCAN", "starting_structure": "a calculated one from the Alexandria database"}, "values": {"net_doping_per_cm3": [1e+18, 1e+19, 1e+20, 1e+21], "seebeck_coefficient_microvolt_per_K": {"300 K": [543, 347, 169, 48], "600 K": [644, 447, 254, 88], "900 K": [694, 496, 300, 117]}, "seebeck_coefficient_with_scattering_by_density_of_states_microvolt_per_K": {"300 K": [471, 276, 105, 41], "600 K": [580, 383, 197, 69], "900 K": [643, 445, 253, 92]}, "seebeck_coefficient_by_axis_microvolt_per_K": {"best conducting": {"300 K": [548, 352, 175, 48], "600 K": [649, 451, 258, 87], "900 K": [697, 499, 302, 118]}, "second": {"300 K": [542, 346, 168, 52], "600 K": [646, 448, 256, 92], "900 K": [696, 497, 301, 117]}, "third": {"300 K": [499, 302, 110, -36], "600 K": [561, 362, 164, 7], "900 K": [605, 407, 210, 60]}}, "conductivity_over_relaxation_time_1e18_per_ohm_m_s": {"300 K": [0.025, 0.25, 2.4, 18], "600 K": [0.021, 0.21, 2.1, 17], "900 K": [0.019, 0.19, 1.9, 17]}, "conductivity_over_relaxation_time_by_axis_1e18_per_ohm_m_s": {"best conducting": {"300 K": [0.05, 0.5, 4.8, 39], "600 K": [0.045, 0.44, 4.4, 38], "900 K": [0.041, 0.41, 4.0, 35]}, "second": {"300 K": [0.02, 0.2, 1.9, 15], "600 K": [0.017, 0.17, 1.7, 14], "900 K": [0.015, 0.15, 1.5, 14]}, "third": {"300 K": [0.0054, 0.053, 0.42, 0.44], "600 K": [0.0028, 0.027, 0.23, 0.53], "900 K": [0.0016, 0.016, 0.14, 0.55]}}, "fermi_level_below_the_valence_band_top_eV": {"300 K": [-0.1, -0.04, 0.04, 0.2], "600 K": [-0.26, -0.14, -0.01, 0.19], "900 K": [-0.44, -0.26, -0.07, 0.17]}, "conductivity_mass_in_electron_masses": {"300 K": [1.1, 1.1, 1.2, 1.6], "600 K": [1.3, 1.3, 1.4, 1.6], "900 K": [1.5, 1.5, 1.5, 1.7]}, "seebeck_mass_in_electron_masses": {"300 K": [1.5, 1.5, 1.6, 1.6], "600 K": [1.6, 1.6, 1.6, 1.5], "900 K": [1.6, 1.6, 1.6, 1.4]}, "highest_power_factor_over_relaxation_time_1e10_W_per_m_K2_s": {"300 K": 7.3, "600 K": 17, "900 K": 25}, "doping_at_that_power_factor_per_cm3": {"300 K": 2e+20, "600 K": 4e+20, "900 K": 5e+20}, "seebeck_coefficient_at_that_power_factor_microvolt_per_K": {"300 K": 117, "600 K": 156, "900 K": 169}, "gap_of_these_bands_eV": 2.97}, "ground_state": {"method": "r²SCAN", "program": "dft", "energy_above_hull_meV_per_atom": 16, "magnetic_order": "none"}, "notes_on_the_results": {"notes": ["The bands have a gap of 2.97 eV, against a gap of 2.98 eV without spin–orbit coupling.", "Within 0.3 eV of their top, the valence bands have maxima at Γ (one valley).", "The values without an axis are for grains of all orientations side by side. In so low a symmetry the axes are the conductivity's principal ones, which are found anew at each doping and temperature. It can conduct under 5% as well along the third as it does at best, so the coefficient there is of little use."]}, "run_times": {"this_property": ["r²SCAN+SOC single point with band energies, 3 runs (12 atoms, 48 k-points): from 7 s (bands at 34 k-points) to 15 s (bands at 136 k-points) on 16 vCPUs (AMD EPYC), summing to 31 s.", "BoltzTraP2, band interpolation and Boltzmann transport (12 atoms, 10 bands, 216 irreducible k-points): 8 s on 4 vCPUs (Intel Xeon).", "BoltzTraP2, band interpolation and search for valleys (12 atoms, 10 bands, 216 irreducible k-points): 5 s on 4 vCPUs (Intel Xeon).", "Together these used 9.1 vCPU-minutes."]}}